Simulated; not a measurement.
{"defect": "C in place of N", "place": "in the electrode's outer plane at interface 1", "stack": "monoclinic HfO₂(010) between TiN(001) electrodes with 7.5 more O per nm²", "series": ["The electrode's outermost N site at interface 1, in a stack of monoclinic HfO₂(010) between TiN(001) electrodes with 7.5 more O per nm², by what takes it", "C in place of N, in a stack of monoclinic HfO₂(010) between TiN(001) electrodes with 7.5 more O per nm², by its depth"], "model": "The clean cell has 304 atoms and an area of 107 Å², with sides of 10.6 and 10.7 Å. It repeats the electrode and the oxide with no vacuum, so it's a shorted capacitor with two interfaces, whose outer planes of metal are 21.9 Å apart. The electrode is 5 atomic planes of rock-salt TiN(001). It's strained by +2.5% and −3.0% in the plane, to fit the oxide, which has r²SCAN's lattice. The oxide has 8 O atoms beyond its formula for each interface. From interface 1 to 2, its planes of 8 cations have 16, 16, 16, 16, 16, 16, 16 and 16 O atoms before, between and after them. The learned potential PET-MAD annealed its faces from 2200 K, with springs that kept the electrode whole and the layers from mixing. r²SCAN took the lowest of 3 such stacks, tried 14 local disturbances on it (none of the last round lowered it by over 0.06 eV), and relaxed its atoms and period. It is one model, and a real interface has many structures.", "method": "Plane-wave PAW DFT, with waves that fade out about a cutoff of 510 eV and end at 561, a shifted 2×2×1 k-mesh and 0.2 eV of Gaussian smearing, extrapolated to none. The meta-GGA r²SCAN relaxed all the atoms. The screened hybrid HSE06, the meta-GGA LAK and the GGA PBEsol are single points on its structures. Each functional's last run had a search for lower electronic states, and a free spin unless a note says otherwise. A hybrid gives the oxide the widest gap of these, and is the least suited to the metal. The learned potential PET-MAD relaxed 11 starts at this site. r²SCAN relaxed 1 of the resulting forms. Before r²SCAN's lowest form was chosen, another learned potential relaxed 64 distortions of the best so far, and r²SCAN relaxed 2 of the new forms that it gave. The lattice is the clean stack's. Every formation energy includes r²SCAN's step to a 4×4×1 mesh, which is +0.02 eV. The oxide's band edges are its bulk's in the same functional, lined up by the potential at its inner atoms. The cell is neutral, so any charge on the defect comes from the electrodes, whose Fermi level sets it. Every value is for this cell's 9.4 × 10¹³ defects per cm², with no correction to a lone defect. Inside the oxide that density favours smaller charges, lowers a positive defect's levels and raises a negative one's. No value has vibrations or temperature.", "known_errors": "Against 10 measured barriers for electrons, in stacks with stoichiometric interfaces, HSE06 was 1.34 eV off on average (42% of their size), mostly too low. That failed our check, as it did no better between like cases than predicting no change. Against 8 measured barriers for electrons, in stacks with oxidised interfaces, HSE06 was 0.80 eV off on average (25% of their size), mostly too low. That failed our check, as it did no better between like cases than predicting no change. A defect's shift of the barrier had the measured sign in 9 of 9 cases in HSE06, as a median over sites, though 7 of those medians were under 0.1 eV. No formation energy or size of a shift was checked. Where this model's barriers differ from a real gate's, a defect inside the oxide can take another charge there, and its energy differs by about its charge times that. In r²SCAN, doubling the cell's area (at one k-point) lowered the formation energies of charged defects inside the oxide by 0.07 to 0.21 eV in HfO₂ (four cases, averaging 3.5% of their mean size) and by 0.4 to 0.5 eV in SiO₂ (three, 23%). It moved two in amorphous Al₂O₃ by −0.1 and +0.7 eV, the second of which had rebuilt the small cell's glass, and two at an interface by up to 0.06 eV. A harder search, from other random starts, agreed within 0.02 eV in 22 of 23 sampled cases, and lowered one O vacancy in a glass by 1.4 eV (23%). Both used only PET-MAD. Further starts from another learned potential lowered 5 of 50 cases by over 0.1 eV, by a median of 0.4 eV (19%) and up to 4.8, and the method says whether this case had those. No search annealed, so a lower form can still be missed, above all in a glass.", "conventions": "A formation energy exchanges atoms with graphite and N₂ molecules. A solid element has its r²SCAN structure and no spin. Edges and peaks count from the Fermi level, and the near atoms' places from the defect, with z rising through the oxide from interface 1 to 2. The barrier runs from the Fermi level to the oxide's conduction edge. The bands' shift fades towards a far electrode because the two are shorted. The barrier's shift follows that of the bands back to the nearer interface, and a positive one raises the electrode's effective work function.", "the_site_in_the_clean_stack_in_r²SCAN": [{"atom": "N106", "bonds_angstrom": ["Ti 2.04", "Ti 2.08", "Ti 2.13", "Ti 2.20", "Ti 2.41"], "bader_charge": -1.6}], "formation_energy_eV": {"HSE06": 2.28, "LAK": 2.49, "r²SCAN": 2.48, "PBEsol": 2.6}, "electron_barrier_of_the_clean_interface_eV": {"HSE06": 2.23, "LAK": 2.04, "r²SCAN": 1.93, "PBEsol": 1.67}, "shift_of_that_barrier_eV": {"HSE06": 0.07, "LAK": 0.05, "r²SCAN": 0.05, "PBEsol": 0.05}, "agreement_of_the_functionals": {"formation_energy": "the same sign in all, with a spread of 0.32 eV, or 13% of its mean size", "shift_of_the_barrier": "the same sign in all, with a spread of 0.02 eV"}, "relaxed_structure": {"r²SCAN": {"bonds_angstrom": {"C305": {"Ti91": 2.08, "Ti105": 2.09, "Ti110": 2.1, "Ti111": 2.2, "Ti118": 2.31}}, "largest_move_of_a_host_atom_angstrom": {"within 5 Å": 0.06, "beyond": 0.02}, "near_atoms_angstrom": {"C305": [0.0, 0.0, 0.0], "Ti91": [-0.03, -0.01, -2.08], "Ti105": [2.04, -0.43, 0.14], "Ti110": [0.35, 2.01, 0.53], "Ti111": [-2.07, 0.53, 0.55], "Ti118": [-0.29, -2.18, 0.71], "O126": [-0.46, -1.11, 2.3], "O294": [-1.12, 1.45, 2.07], "N98": [2.37, 1.68, -0.11], "N107": [-2.35, -1.74, 0.04], "N99": [-1.62, 2.46, -0.14], "N79": [-2.07, 0.39, -2.11], "N75": [2.06, -0.42, -2.13], "N102": [1.7, -2.46, -0.16], "O123": [2.1, -0.5, 2.1], "N78": [0.32, 2.08, -2.2], "N88": [-0.34, -2.09, -2.21]}}}, "other_minima_without_the_electronic_search": {"r²SCAN": [{"eV_higher": 0.56, "bonded_to": "four Ti"}, {"eV_higher": 1.21, "bonded_to": "four Ti and one O"}]}, "electrons": {"HSE06": {"oxide_edges_nearest_the_defect_in_the_clean_stack_eV": {"valence": -3.45, "conduction": 2.23}, "bader_charges": {"C305": -1.7, "Ti91": 1.96, "Ti105": 2.06, "Ti110": 2.09, "Ti111": 2.16, "Ti118": 2.18}, "their_changes_from_the_clean_stack": {"Ti91": -0.05, "Ti105": -0.04, "Ti110": -0.06, "Ti111": -0.06, "Ti118": -0.04}, "spin_on_the_near_atoms_muB": 0.01, "shift_of_the_oxide's_bands_eV_by_distance_from_that_interface": {"5 Å": 0.06, "8 Å": 0.05, "11 Å": 0.04, "14 Å": 0.03, "17 Å": 0.02}}, "LAK": {"oxide_edges_nearest_the_defect_in_the_clean_stack_eV": {"valence": -2.76, "conduction": 2.04}, "bader_charges": {"C305": -1.75, "Ti91": 1.98, "Ti105": 2.08, "Ti110": 2.09, "Ti111": 2.15, "Ti118": 2.17}, "their_changes_from_the_clean_stack": {"Ti91": -0.04, "Ti105": -0.03, "Ti110": -0.05, "Ti111": -0.05, "Ti118": -0.03}, "spin_on_the_near_atoms_muB": 0.0, "shift_of_the_oxide's_bands_eV_by_distance_from_that_interface": {"5 Å": 0.04, "8 Å": 0.04, "11 Å": 0.03, "14 Å": 0.02, "17 Å": 0.01}}, "r²SCAN": {"oxide_edges_nearest_the_defect_in_the_clean_stack_eV": {"valence": -2.65, "conduction": 1.93}, "bader_charges": {"C305": -1.65, "Ti91": 1.91, "Ti105": 2.01, "Ti110": 2.03, "Ti111": 2.1, "Ti118": 2.11}, "their_changes_from_the_clean_stack": {"Ti91": -0.04, "Ti105": -0.04, "Ti110": -0.05, "Ti111": -0.05, "Ti118": -0.04}, "spin_on_the_near_atoms_muB": 0.0, "shift_of_the_oxide's_bands_eV_by_distance_from_that_interface": {"5 Å": 0.04, "8 Å": 0.04, "11 Å": 0.03, "14 Å": 0.02, "17 Å": 0.01}}, "PBEsol": {"oxide_edges_nearest_the_defect_in_the_clean_stack_eV": {"valence": -2.3, "conduction": 1.67}, "bader_charges": {"C305": -1.54, "Ti91": 1.8, "Ti105": 1.9, "Ti110": 1.92, "Ti111": 1.99, "Ti118": 2.0}, "their_changes_from_the_clean_stack": {"Ti91": -0.05, "Ti105": -0.04, "Ti110": -0.05, "Ti111": -0.05, "Ti118": -0.04}, "spin_on_the_near_atoms_muB": 0.0, "shift_of_the_oxide's_bands_eV_by_distance_from_that_interface": {"5 Å": 0.04, "8 Å": 0.04, "11 Å": 0.03, "14 Å": 0.02, "17 Å": 0.01}}}, "run_times": ["search of the defect's forms with the learned potential PET-MAD (304 atoms): 245 s on 16 vCPUs (AMD EPYC).", "relaxation with r²SCAN, 4 runs (304 atoms): 142 to 1,227 s each on 16 vCPUs (AMD EPYC, Intel Xeon).", "single point with r²SCAN, 4 runs (304 atoms): 328 to 2,558 s each on 32 vCPUs (AMD EPYC, AMD EPYC 9755).", "relaxations with a learned potential, and not DFT (304 atoms): 14 s on one shared H100.", "single point with HSE06 (304 atoms): 545 s on one H200.", "run in the DFT code that needed a larger machine (304 atoms): 1,515 s on 60 vCPUs (AMD EPYC).", "single point with HSE06 (304 atoms): 977 s on one H100.", "single point with LAK, 2 runs (304 atoms): 719 to 2,081 s each on 32 vCPUs (AMD EPYC, AMD EPYC 9755).", "single point with PBEsol, 2 runs (304 atoms): 434 to 1,898 s each on 32 vCPUs (AMD EPYC, AMD EPYC 9755)."]}